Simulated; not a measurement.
{"formula": "Li2Pb3PaS6", "space_group": "C2/m", "property": "relaxed structure and formation energy", "method": {"name": "r²SCAN", "program": "dft", "known_error": "On compounds of Pa to Cm in our tests, with or without rVV10, it missed over 50 measured formation enthalpies by 0.07 to 0.08 eV per atom and 147 volumes by 2.2% on average. Its competing phases and elements may have used any of our builds. Put on one zero, their energies agreed within 0.13 meV per atom in nine of ten, but about one magnetic run in fifty ended in another state."}, "notes": ["A learned potential took the relaxation's first steps, and DFT finished it. No distortion of lower symmetry was looked for, except any that an order of spins or orbitals brings, so the crystal may be unstable against one.", "The values with spin–orbit coupling rest on a further run, with no atom moved and the spins started along c. All the others leave it out. With Pa to Cm we haven't tested the coupling's effect on the formation energy against measurement, and it can differ much between functionals and between programs.", "The hull is built from a list of measured and predicted phases of these elements, in the same method. Most of those were relaxed by a learned potential and then loosely by DFT, which in a few left the potential's cell as it was.", "In our tests the cohesive energies of Th to Cm missed by up to 1 eV per atom.", "Without spin–orbit coupling, which lowers free atoms of Tl, Pb, Bi and Po, the cohesive energy is too high.", "A label such as Pb1 counts that element's sites, in the structure's order.", "The formation energy is relative to bcc Li, fcc Pb, tetragonal Pa and orthorhombic S₈.", "Our list of phases has no other structure of this formula, so none was compared.", "Few compounds of Pa have been made, so a missing competing phase is likelier than usual.", "A partly filled 5f shell has several states in r²SCAN, and a calculation can end in one that is up to 0.1 eV per atom above the lowest, with another gap and another ranking of the magnetic orders.", "The moments on protactinium are the spins alone, without the orbital moment, which opposes the spin and is usually as large or larger. The real moments on protactinium, and their order, may be quite different, or they may vanish.", "Protactinium has no stable isotope, so this crystal is radioactive.", "Its two gaps alone don't show whether spin–orbit coupling has inverted the bands.", "With spin–orbit coupling a gap in r²SCAN is usually too narrow, unless the bands are inverted, so it needn't be nearer the real one than the gap without.", "r²SCAN can choose the wrong magnetic order, or give one to a crystal that really has none."], "caution": "Some of these results are doubtful; see the notes after them.", "values": {"formation_energy_eV_per_atom": -1.176, "energy_above_hull_meV_per_atom": 33, "cohesive_energy_eV_per_atom": 4.15, "band_gap_eV": 0.71, "gap_is_direct": false, "least_direct_gap_eV": 0.75, "density_g_per_cm3": 6.1, "volume_Å3_per_atom": 24.03, "magnetic_order": "ferromagnetic", "kind_of_order_is_decided_in_this_method": false, "net_moment_μB_per_formula_unit": 1.0, "formation_energy_with_spin_orbit_eV_per_atom": -1.11, "band_gap_with_spin_orbit_eV": 0.39, "dimensions_of_bonding": 3, "is_polar": false, "nearest_neighbours_Å": {"Li–S": 2.71, "Pa–S": 2.74, "Pb–S": 2.89}, "neighbours": {"Li": "6 S (2 at 2.71, 2 at 2.76 and 2 at 3.05 Å) [LiS₆ octahedron, uneven bonds, angles 83 to 97°]", "Pb1": "6 S (2 at 2.96 and 4 at 2.98 Å) [PbS₆ octahedron, angles 82 to 98°]", "Pb2": "6 S (2 at 2.89, 2 at 2.97 and 2 at 3.07 Å) [PbS₆ octahedron, angles 84 to 96°]", "Pa": "6 S (4 at 2.74 and 2 at 2.75 Å) [PaS₆ octahedron]", "S1": "1 Pa at 2.75 Å, 3 Pb (2 at 2.89 and 1 at 2.96 Å) and 2 Li at 3.05 Å", "S2": "2 Li at 2.71 and 2.76 Å, 1 Pa at 2.74 Å and 3 Pb (1 at 2.97, 1 at 2.98 and 1 at 3.07 Å)"}, "shortest_distances_of_other_pairs_Å": {"Li–Li": 3.86, "Li–Pa": 3.87}, "lowest_mixture_of_other_formulas": [{"formula": "PbS", "space_group": "Fm-3m", "share_of_atoms": 0.442, "formation_energy_eV_per_atom": -0.666, "structure_is_from": "the Materials Project"}, {"formula": "Li3PaS4", "space_group": "P2/c", "share_of_atoms": 0.435, "formation_energy_eV_per_atom": -1.694, "structure_is_from": "Alexandria"}, {"formula": "LiPa8S17", "space_group": "C2/m", "share_of_atoms": 0.094, "formation_energy_eV_per_atom": -1.899, "structure_is_by_analogy": true}, {"formula": "Pb", "share_of_atoms": 0.029}], "energy_above_that_mixture_meV_per_atom": 33}, "structure": {"cell": {"a": 6.967, "b": 12.176, "c": 7.151, "beta": 108.02}, "sites": [["Li", "4g", 0, 0.1818, 0], ["Pb", "2c", 0, 0, 0.5], ["Pb", "4h", 0, 0.3332, 0.5], ["Pa", "2b", 0, 0.5, 0], ["S", "4i", 0.2617, 0, 0.243], ["S", "8j", 0.2398, 0.3391, 0.221]], "relaxed_in": "r²SCAN", "before_relaxation": {"source": "a calculated one from the Alexandria database", "space_group": "C2/m", "cell": {"a": 6.972, "b": 12.172, "c": 7.167, "beta": 108.16}, "sites": [["Li", "4g", 0, 0.1799, 0], ["Pb", "2c", 0, 0, 0.5], ["Pb", "4h", 0, 0.3336, 0.5], ["Pa", "2b", 0, 0.5, 0], ["S", "4i", 0.2593, 0, 0.2379], ["S", "8j", 0.2385, 0.339, 0.2187]]}}, "notes_on_the_results": {"notes": ["Another state ties with parallel spins, which are shown by convention.", "The lowest orders that were compared lie within 1 meV per magnetic atom of each other, so in this method the crystal would order only below about 10 K, if at all, unless other pairs of spins couple more strongly.", "Through its 6 S, Li shares edges with 3 Li, 6 Pb and 3 Pa, and corners with 6 Pb. Through its 6 S, each Pb shares edges with 4 Li, 6 Pb and 2 Pa, and corners with 4 Li and 2 Pa. Through its 6 S, Pa shares edges with 6 Li and 6 Pb, and corners with 6 Pb.", "The magnetic order is undecided, since the lowest states are too close to rank with confidence.", "The gap depends on the order: in r²SCAN and on the same k-points, another state, with opposed spins and no net moment, has a gap that is 0.05 eV wider.", "The band gap is indirect, from the zone-boundary point k = (0, 0, 0.5) to the zone-boundary point k = (0.5, 0.5, −0.5). Both edges of the gap belong to the majority spin. The least direct gap within one spin lies at the zone-boundary point k = (0.5, 0.5, −0.5). r²SCAN puts the filled 5f levels of protactinium too high and the empty ones too low, so the real gap may be much wider than r²SCAN's. Here k is in the reciprocal axes of the conventional cell."]}, "run_times": {"relaxation_and_ground_state": ["The learned potential PET-MAD, first guess at the structure, which DFT may not use (12 atoms): 16 s on 4 vCPUs (AMD EPYC).", "r²SCAN single point, 5 runs (12 atoms): from 13 s (36 k-points, light settings) to 22 s (40 k-points, spin-polarised, light settings) on 4 vCPUs (Intel Xeon), summing to 99 s.", "r²SCAN single point, 6 runs (spin-polarised): from 4 s (24 atoms, 20 k-points, light settings) to 27 s (12 atoms, 192 k-points) on 16 vCPUs, summing to 71 s.", "r²SCAN relaxation, 4 runs (spin-polarised): from 12 s (24 atoms, 80 k-points, 2 steps) to 33 s (12 atoms, 84 k-points, 8 steps) on 16 vCPUs, summing to 89 s.", "r²SCAN single point with band energies, 2 runs (12 atoms, 160 k-points, spin-polarised): 9 s (bands at 23 k-points) and 52 s (bands at 151 k-points) on 16 vCPUs.", "r²SCAN single point with band energies (12 atoms, 36 k-points, bands at 13 k-points, spin-polarised): 27 s on 4 vCPUs (Intel Xeon).", "r²SCAN+SOC single point with band energies, 2 runs (12 atoms, 36 k-points): 11 s (with a search for the band edges over many further k-points) and 27 s (bands at 13 k-points) on 16 vCPUs.", "Together these used 79 vCPU-minutes."]}}